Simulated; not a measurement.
{"formula": "Ca2La2CuTi3O12", "space_group": "P4/mmm", "property": "orbital make-up of the electronic states", "method": {"name": "r²SCAN+U (U = 3 eV on Cu and 1.4 eV on Ti), with Löwdin's projections of the states", "program": "our DFT code", "known_error": "In our tests on eleven compounds of Cr to Ni, VASP's U, which acts on other orbitals than our DFT code's, gave the d states 1 to 9 points more of the valence edge, in one made the lowest empty state another band's, and moved the d states' centre up by up to 0.4 eV and the anion's p down by up to 0.6 in the five where those were compared, while another choice of orbitals often changes a share by 10 to 60% of itself."}, "notes": ["Our DFT code projects the states on free atoms' orbitals, made orthogonal by Löwdin's method, and our own script averages over energy, so counts and shares are approximate.", "A shell's centre is the mean energy of the middle 80% of its filled states, over all its element's atoms, and its marks are the means around their 10% and 90% points. Its count includes its share of the bonds, so a formally empty shell has one too.", "What a shell has below the lowest energy that is counted, as in the 2s bands of N, O and F, is left out, so its count can be short.", "Energies are from the valence-band top, and states are counted down to −12 eV. A shell may have gaps between its marks, so its centre is a mean and needn't be a level. Weight in a distant band can pull a mark far out, and the centre too.", "The U lowers the filled states of the shell that it acts on and raises the empty ones, so these figures depend on its size.", "The shares of the highest filled and the lowest empty state are means over any states that are degenerate with them. Those within 0.3 eV can differ, since a flatter band nearby can outweigh that state.", "The rest of the states lies in shells that aren't named, such as most elements' outer s, or in no orbital, as between the atoms. Most metals' empty p shells aren't projected on, so their neighbours' counts and shares take in part of that weight.", "The empty d shell of Ca is projected on for the shares, and not for the counts.", "The d shells of Ca and La are wide enough to take in part of the neighbours' states, so their weight in the filled states can be too high.", "The f shell of La is empty in the free atom, so its count is mixed in from other states, and its weight in the filled states depends much on the projection.", "r²SCAN puts the empty f levels of La too low, so their share of the lowest empty states can be too high.", "The remaining notes are on the crystal's structure and ground state.", "In our tests on ten oxides and oxychlorides of divalent Cu, the gap in r²SCAN with a U missed measured ones by 0.4 eV on average, and was from 1.0 too narrow to 0.4 too wide.", "r²SCAN+U can choose the wrong magnetic order, or give one to a crystal that really has none."], "caution": "The crystal's structure or ground state is in some doubt; see the notes after the results.", "structure": {"cell": {"a": 3.827, "c": 16.891}, "sites": [["Ca", "2g", 0, 0, 0.0906], ["La", "2g", 0, 0, 0.3716], ["Cu", "1c", 0.5, 0.5, 0], ["Ti", "1d", 0.5, 0.5, 0.5], ["Ti", "2h", 0.5, 0.5, 0.2477], ["O", "2e", 0, 0.5, 0.5], ["O", "2f", 0, 0.5, 0], ["O", "2h", 0.5, 0.5, 0.1436], ["O", "2h", 0.5, 0.5, 0.3853], ["O", "4i", 0, 0.5, 0.2729]], "relaxed_in": "r²SCAN+U (U = 3 eV on Cu and 1.4 eV on Ti)", "starting_structure": "a calculated one from the Open Quantum Materials Database"}, "values": {"filled_shells": {"La 5d": {"electrons_per_atom": 1.1, "centre_eV": -4.25, "lower_mark_eV": -5.7, "upper_mark_eV": -2.5}, "La 4f": {"electrons_per_atom": 0.2, "centre_eV": -3.2, "lower_mark_eV": -5.1, "upper_mark_eV": -2.0}, "Cu 3d": {"electrons_per_atom": 9.2, "centre_eV": -3.49, "lower_mark_eV": -5.6, "upper_mark_eV": -1.3}, "Ti 3d": {"electrons_per_atom": 1.9, "centre_eV": -4.61, "lower_mark_eV": -5.7, "upper_mark_eV": -2.8}, "O 2p": {"electrons_per_atom": 5.0, "centre_eV": -3.56, "lower_mark_eV": -5.5, "upper_mark_eV": -1.8}}, "shares_within_0.3_eV_of_the_valence_band_top_percent": {"O 2p": 66, "Cu 3d": 28, "Ti 3d": 1, "the rest": 5}, "shares_within_0.3_eV_of_the_conduction_band_bottom_percent": {"Ti 3d": 91, "La 5d": 3, "O 2p": 3, "La 4f": 3}, "shares_of_the_highest_filled_state_percent": {"O 2p": 71, "Cu 3d": 24, "the rest": 4}, "shares_of_the_lowest_empty_state_percent": {"Ti 3d": 94, "La 5d": 3, "La 4f": 2}}, "ground_state": {"method": "r²SCAN+U", "program": "our DFT code", "energy_above_hull_meV_per_atom": 62, "magnetic_order": "antiferromagnetic"}, "notes_on_the_results": {"notes": ["The remaining notes are on the crystal's structure and ground state.", "The electrons with a U may settle in several states, and this is the lowest that a search found in this cell."]}, "run_times": {"this_property": ["Our DFT code, r²SCAN+U single point with density of states, 2 runs (40 atoms, 75 k-points, 400-point k-mesh for the density of states, spin-polarised): 63 s to 1.7 min each on 16 vCPUs.", "Of these, the runs added for the analysis of the shells (methods run: r²SCAN+U) used 17 vCPU-minutes.", "Of these, the runs added for the analysis of the band edges (methods run: r²SCAN+U) used 27 vCPU-minutes.", "A calculation may also rest on runs that weren't added for it."]}}